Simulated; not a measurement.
{"formula": "C7H9NO2S", "space_group": "P1", "property": "relaxed structure and formation energy", "method": {"name": "r²SCAN+rVV10", "program": "dft", "known_error": "On molecular and organic crystals with hydrogen in our tests, none with a Hubbard U, it put 14 formation energies 0.1 eV per atom below their measured enthalpies, and made volumes 5% too small, on average. Its competing phases and elements may have used any of our builds. Put on one zero, their energies agreed within 0.13 meV per atom in nine of ten, but about one magnetic run in fifty ended in another state."}, "notes": ["The hull is built from a list of measured and predicted phases of these elements, in the same method. Most of those were relaxed by a learned potential and then loosely by DFT, which in a few left the potential's cell as it was.", "The formation energy leaves out zero-point energy, which matters with so much hydrogen, and in our tests those of compounds rich in N–H bonds lay 0.06 to 0.19 eV per atom below their measured enthalpies.", "The cohesive energy is relative to free atoms, and not to free molecules.", "An organic compound can lie far above the hull and still keep, since its bonds change only over high barriers.", "The groups are judged by their atoms' distances, and leave out bonds to metals.", "A label such as C1 counts that element's sites, in the structure's order.", "The formation energy is relative to graphite, H₂ molecules, O₂ molecules, N₂ molecules and orthorhombic S₈.", "Our list of phases has no other structure of this formula, so none was compared.", "In a crystal of molecules, the gap in r²SCAN+rVV10 was typically 35 to 45% narrower than by G₀W₀ in our tests."], "structure": {"cell": {"a": 4.992, "b": 8.16, "c": 9.66, "alpha": 102.98, "beta": 101.73, "gamma": 90.09}, "sites": [["C", "1a", 0, 0, 0], ["C", "1a", 0.0218, 0.0098, 0.1474], ["C", "1a", 0.0961, 0.4789, 0.9228], ["C", "1a", 0.1235, 0.4996, 0.0715], ["C", "1a", 0.2799, 0.3811, 0.8535], ["C", "1a", 0.3323, 0.4252, 0.1528], ["C", "1a", 0.3607, 0.452, 0.3137], ["C", "1a", 0.4893, 0.3055, 0.9315], ["C", "1a", 0.5138, 0.3281, 0.0806], ["C", "1a", 0.5967, 0.8133, 0.9467], ["C", "1a", 0.6213, 0.8253, 0.0941], ["C", "1a", 0.7885, 0.9007, 0.9004], ["C", "1a", 0.8343, 0.9222, 0.1967], ["C", "1a", 0.8579, 0.9304, 0.355], ["H", "1a", 0.0262, 0.0161, 0.4216], ["H", "1a", -0.0212, 0.5746, 0.1252], ["H", "1a", 0.1455, 0.069, 0.9626], ["H", "1a", 0.1873, 0.087, 0.2254], ["H", "1a", 0.1623, 0.4411, 0.3429], ["H", "1a", 0.3612, 0.7541, 0.6274], ["H", "1a", 0.3652, 0.9685, 0.6395], ["H", "1a", 0.4299, 0.7375, 0.869], ["H", "1a", 0.4944, 0.3621, 0.3575], ["H", "1a", 0.4484, 0.5784, 0.3698], ["H", "1a", 0.471, 0.7584, 0.1305], ["H", "1a", 0.6317, 0.2302, 0.8764], ["H", "1a", 0.6762, 0.268, 0.1412], ["H", "1a", 0.6691, 0.9716, 0.3902], ["H", "1a", 0.8301, 0.2562, 0.5998], ["H", "1a", 0.8547, 0.4668, 0.6052], ["H", "1a", 0.8921, 0.8061, 0.3788], ["H", "1a", 0.9325, 0.5376, 0.8618], ["O", "1a", 0.3773, 0.2046, 0.6106], ["O", "1a", 0.3874, 0.5128, 0.6482], ["O", "1a", 0.9052, 0.722, 0.6638], ["O", "1a", 0.9037, 0.0315, 0.6977], ["N", "1a", 0.4671, 0.86, 0.6252], ["N", "1a", 0.9424, 0.3533, 0.5855], ["S", "1a", 0.261, 0.3615, 0.6659], ["S", "1a", 0.7803, 0.8784, 0.7131]], "relaxed_in": "r²SCAN+rVV10", "before_relaxation": {"source": "a measured one from the Crystallography Open Database", "space_group": "P1", "cell": {"a": 5.156, "b": 8.325, "c": 9.858, "alpha": 100.8, "beta": 102.28, "gamma": 90.37}, "sites": [["C", "1a", 0, 0, 0], ["C", "1a", 0.0243, 0.0121, 0.1437], ["C", "1a", 0.1192, 0.4854, 0.9424], ["C", "1a", 0.1517, 0.5061, 0.0872], ["C", "1a", 0.2893, 0.3882, 0.875], ["C", "1a", 0.3514, 0.4331, 0.1684], ["C", "1a", 0.3862, 0.4585, 0.326], ["C", "1a", 0.4918, 0.3148, 0.9547], ["C", "1a", 0.5196, 0.337, 0.0988], ["C", "1a", 0.6202, 0.8189, 0.9575], ["C", "1a", 0.6481, 0.8331, 0.1005], ["C", "1a", 0.7989, 0.9031, 0.9058], ["C", "1a", 0.8506, 0.9289, 0.1976], ["C", "1a", 0.8775, 0.9419, 0.3552], ["H", "1a", 0.0062, 0.0282, 0.4053], ["H", "1a", 0.036, 0.5709, 0.1315], ["H", "1a", 0.1203, 0.0577, 0.9668], ["H", "1a", 0.1618, 0.0782, 0.2058], ["H", "1a", 0.215, 0.46, 0.3498], ["H", "1a", 0.388, 0.7743, 0.6428], ["H", "1a", 0.406, 0.9553, 0.6658], ["H", "1a", 0.4822, 0.7531, 0.8953], ["H", "1a", 0.4833, 0.3708, 0.3601], ["H", "1a", 0.4826, 0.5608, 0.3689], ["H", "1a", 0.5266, 0.7763, 0.1337], ["H", "1a", 0.6086, 0.2506, 0.9107], ["H", "1a", 0.6549, 0.286, 0.151], ["H", "1a", 0.7089, 0.9656, 0.379], ["H", "1a", 0.868, 0.2723, 0.6198], ["H", "1a", 0.88, 0.4453, 0.6298], ["H", "1a", 0.9346, 0.8402, 0.3811], ["H", "1a", 0.9839, 0.5364, 0.8902], ["O", "1a", 0.377, 0.2182, 0.6427], ["O", "1a", 0.3809, 0.5165, 0.6687], ["O", "1a", 0.8954, 0.7282, 0.6782], ["O", "1a", 0.8999, 0.0274, 0.7012], ["N", "1a", 0.4763, 0.8666, 0.6406], ["N", "1a", 0.9582, 0.3587, 0.6151], ["S", "1a", 0.2647, 0.3693, 0.6916], ["S", "1a", 0.7816, 0.8805, 0.7227]]}}, "values": {"formation_energy_eV_per_atom": -0.251, "energy_above_hull_meV_per_atom": 191, "cohesive_energy_eV_per_atom": 4.68, "band_gap_eV": 4.3, "gap_is_direct": false, "least_direct_gap_eV": 4.31, "density_g_per_cm3": 1.52, "volume_Å3_per_atom": 9.37, "magnetic_order": "none", "covalent_groups_of_non_metals_per_formula_unit": {"C7H9NO2S": 1}, "dimensions_of_bonding": 0, "is_polar": true, "nearest_neighbours_Å": {"H–N": 1.02, "C–H": 1.08, "C–C": 1.39, "O–S": 1.44}, "neighbours": {"C1, C2, C3, C4, C8, C9, C10 and C11": "1 H at 1.08 to 1.09 Å and 2 C at 1.39 to 1.40 Å (C–C–C 119 to 121°)", "C5 and C12": "2 C at 1.39 Å (121° apart) and 1 S at 1.77 Å", "C6 and C13": "3 C at 1.40 to 1.50 Å", "C7 and C14": "3 H at 1.09 to 1.10 Å and 1 C at 1.50 Å", "H1, H2, H3, H4, H5, H8, H9, H10, H11, H12, H13, H14, H17 and H18": "1 C at 1.08 to 1.10 Å", "H6, H7, H15 and H16": "1 N at 1.02 Å, facing 1 O at 2.01 to 2.24 Å (N–H···O 138 to 148°)", "O1, O2, O3 and O4": "1 S at 1.44 to 1.45 Å", "N1 and N2": "2 H at 1.02 Å (114 to 116° apart) and 1 S at 1.61 to 1.62 Å", "S1 and S2": "2 O at 1.44 to 1.45 Å (117 to 118° apart), 1 N at 1.61 to 1.62 Å and 1 C at 1.77 Å"}, "lowest_mixture_of_other_formulas": [{"formula": "C", "share_of_atoms": 0.338}, {"formula": "H2O", "space_group": "R-3", "share_of_atoms": 0.3, "formation_energy_eV_per_atom": -1.067, "structure_is_from": "the Materials Project"}, {"formula": "(NH4)2S", "space_group": "Fm-3m", "share_of_atoms": 0.206, "formation_energy_eV_per_atom": -0.377, "structure_is_from": "OQMD"}, {"formula": "(NH4)2S5", "space_group": "P2_1/c", "share_of_atoms": 0.094, "formation_energy_eV_per_atom": -0.3, "structure_is_from": "the Materials Project"}, {"formula": "CH4", "space_group": "I-43m", "share_of_atoms": 0.062, "formation_energy_eV_per_atom": -0.258, "structure_is_from": "the Materials Project"}], "energy_above_that_mixture_meV_per_atom": 191}, "measured": ["Measured at 295 K: a = 5.156 Å, b = 8.325 Å, c = 9.858 Å, α = 100.80°, β = 102.28° and γ = 90.37° (Drebushchak et al., CrystEngComm, 2013; COD 7209773). The relaxed volume is 7.6% smaller. In the measured cell, the relaxed fractional coordinates put every atom but H within 0.21 Å of its measured place, and every H within 0.34 Å. A measured place of H is often rough, above all where it was found with X-rays, which hardly see H and put it too near the atom that it is bonded to.", "Measured: volume 10.14 Å³/atom (295 K, diffraction)."], "notes_on_the_results": {"notes": ["DFT reaches this structure both by itself and after a learned potential has taken the relaxation's first steps. No distortion of lower symmetry was looked for, except any that an order of spins or orbitals brings, so the crystal may be unstable against one.", "Its volume ends 8% smaller than in the measured structure from which it began. The calculation leaves out thermal and zero-point expansion.", "The strongest bonds, judged by their lengths, form separate C₇H₉O₂NS groups, and the shortest contact between those is H–O at 2.01 Å. Between atoms other than H it is O–N at 2.88 Å.", "No moments survive from a start with parallel spins.", "The band gap is indirect, from the zone-boundary point k = (0, 0, 0.5) to Γ. The least direct gap lies at the zone-boundary point k = (0, 0, 0.5). Here k is in the reciprocal axes of the conventional cell."]}, "run_times": {"relaxation_and_ground_state": ["The learned potential PET-MAD, first guess at the structure, which DFT may not use (40 atoms): 45 s on 4 vCPUs (AMD EPYC).", "r²SCAN+rVV10 single point, 2 runs (40 atoms, 24 k-points, spin-polarised): 8 to 12 s each on 16 vCPUs (AMD EPYC).", "r²SCAN+rVV10 relaxation, 3 runs (40 atoms): from 21 s (16 k-points, 12 steps) to 41 s (24 k-points, 13 steps) on 16 vCPUs, summing to 89 s.", "r²SCAN+rVV10 single point with band energies, 2 runs (40 atoms, 30 k-points): 14 s (bands at 44 k-points) and 29 s (bands at 108 k-points) on 16 vCPUs (AMD EPYC).", "Together these used 44 vCPU-minutes."]}}